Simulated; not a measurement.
{"formula": "Cd(PF6)Cl", "space_group": "P1", "property": "effective masses", "method": {"name": "r²SCAN+rVV10 without spin–orbit coupling or phonons, as the bare bands' conductivity masses, averaged over each edge's carriers at 300 K", "program": "The DFT code and BoltzTraP2 26.3.1", "known_error": "We have no test on bands as narrow as its holes', whose masses depend strongly on the functional, and whose real carriers often hop as small polarons, while in our tests the electrons' masses of 12 semiconductors were 8% off HSE06's."}, "notes": ["A carrier's mass is the harmonic mean over directions.", "The distance to the next band is the least at one k-point, among the states within 0.1 eV of the edge.", "Values are capped at 50 mₑ. A heavier mass is only rough, and the interpolation's noise can make it far too light.", "Coordinates of k are in the reciprocal axes of the conventional cell.", "The remaining notes are on the crystal's structure and ground state.", "The gap of a halide in r²SCAN+rVV10 is typically 25 to 35% too narrow, by our tests."], "caution": "The crystal's structure or ground state is in some doubt; see the notes after the results.", "values": {"electron_mass_mₑ": 0.55, "electron_masses_by_direction_mₑ": {"along a": 0.31, "at 18° from the normal to the ab plane": 0.88, "at 21° from b": 0.98}, "electron_density_of_states_mass_mₑ": 0.62, "effective_density_of_conduction_states_at_300_K_per_cm3": 1.2e+19, "conduction_bottom_at": "Γ", "distance_to_the_next_conduction_band_eV": 4.13, "hole_mass_mₑ": 13, "hole_masses_by_direction_mₑ": {"at 3° from a": 5.3, "at 16° from [011]": 33, "at 12° from [01−1]": "over 50"}, "hole_density_of_states_mass_mₑ": 19, "effective_density_of_valence_states_at_300_K_per_cm3": 2.1e+21, "valence_top_at": "zone-boundary point k = (0.5, 0, −0.5)", "distance_to_the_next_valence_band_eV": 0.12}, "structure": {"cell": {"a": 4.54, "b": 5.089, "c": 5.588, "alpha": 94.49, "beta": 90.52, "gamma": 101.19}, "sites": [["Cd", "1a", 0, 0, 0], ["P", "1a", 0.9729, 0.4374, 0.6193], ["Cl", "1a", 0.4851, 0.9274, 0.1506], ["F", "1a", 0.1095, 0.3414, 0.3707], ["F", "1a", 0.1759, 0.7338, 0.6209], ["F", "1a", 0.2421, 0.3411, 0.7693], ["F", "1a", 0.7077, 0.5251, 0.4842], ["F", "1a", 0.777, 0.1363, 0.6422], ["F", "1a", 0.8438, 0.5276, 0.8831]], "relaxed_in": "r²SCAN+rVV10", "starting_structure": "a calculated one from the Alexandria database"}, "ground_state": {"method": "r²SCAN+rVV10", "program": "dft", "energy_above_hull_meV_per_atom": 24, "magnetic_order": "none"}, "notes_on_the_results": {"notes": ["Holes, whose edge lies at the zone-boundary point k = (0.5, 0, −0.5): 5.26 mₑ at 3° from a, 32.6 at 16° from [011] and 72 at 12° from [01−1], with a harmonic mean of 12.8. Their density-of-states mass, with all bands and valleys, is 19.1 mₑ. At the edge's own wavevector, the next band lies 0.50 eV lower. Among the states within 0.1 eV of the edge, that vertical distance falls to about 0.12 eV.", "The remaining notes are on the crystal's structure and ground state.", "The crystal's strongest bonds, judged by their lengths, formed layers before its relaxation, and now form a three-dimensional network."]}, "run_times": {"this_property": ["r²SCAN+rVV10 single point with band energies, 5 runs (9 atoms, 80 k-points): from 13 s (bands at 320 k-points) to 26 s (bands at 211 k-points) on 16 vCPUs (Intel Xeon), summing to 89 s.", "r²SCAN+rVV10 single point with band energies (9 atoms, 80 k-points, bands at 1 k-point): 15 s on 4 vCPUs (Intel Xeon).", "BoltzTraP2, band interpolation and Boltzmann transport (9 atoms, 3 bands, 743 irreducible k-points): 17 s on 4 vCPUs (AMD EPYC).", "Together these used 26 vCPU-minutes."]}}